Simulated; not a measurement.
{"formula": "CmH2I", "space_group": "R-3m", "property": "band gap", "method": {"name": "HSE06, without phonons or spin–orbit coupling, but for the values that name the coupling", "program": "dft", "known_error": "We have no test on such magnets, and in our tests on four magnetic dioxides of actinides HSE06 missed the measured gap by 0.3 eV on average."}, "notes": ["Whether the gap is direct is judged in the zone of the magnetic cell, which is twice as large as the crystal's primitive cell and folds its bands.", "That is with the moments along c, and is only an estimate, since a magnet's band edges may be other states in the two methods.", "The remaining notes are on the crystal's structure and ground state.", "Nearly all the compounds of Cm from which the hull is built are copies of like elements' compounds, so a missing competing phase is likelier than usual.", "r²SCAN+rVV10 can choose the wrong magnetic order, or give one to a crystal that really has none."], "values": {"band_gap_eV": 2.51, "gap_type": "indirect", "least_direct_gap_eV": 3.0, "band_gap_with_spin_orbit_eV": 2.42}, "structure": {"cell": {"a": 3.925, "c": 33.4}, "sites": [["Cm", "6c", 0, 0, 0.1183], ["H", "6c", 0, 0, 0.1864], ["H", "6c", 0, 0, 0.4567], ["I", "6c", 0, 0, 0.2808]], "relaxed_in": "r²SCAN+rVV10", "starting_structure": "a guess, made by putting other elements into another crystal's structure, with its cell estimated from like compounds, by learned potentials and a fit to DFT's volumes"}, "ground_state": {"method": "r²SCAN+rVV10", "program": "dft", "energy_above_hull_meV_per_atom": 0, "band_gap_eV": 1.91, "band_gap_with_spin_orbit_eV": 1.82, "magnetic_order": "antiferromagnetic"}, "notes_on_the_results": {"notes": ["The gap with spin–orbit coupling is HSE06's, less the 0.09 eV that the coupling takes from the gap in r²SCAN+rVV10 on this structure."]}, "run_times": {"this_property": ["HSE06 single point with band energies (16 atoms, 36 k-points, bands at 4 k-points, spin-polarised): 2.6 min on 16 vCPUs (AMD EPYC)."]}}